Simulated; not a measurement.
{"series": "O in place of the N on the dangling bonds in a stack of Si₄O₅N₂ on Si(001)", "what_changes": "the site", "about": "These values are gathered from the members' own records, and the series may have further members that aren't given here. A pair of members is compared in the methods that have both. The methods disagree on it if two put it in opposite orders, each by more than any stated margin, and it's otherwise too close to tell if one is within that margin. Signs are counted likewise. A percentage is null where the mean size is within the margin. Agreement between methods doesn't show that they're right.", "quantities": [{"quantity": "the energy that passivation takes up, in eV, with atoms exchanged with their elements and the Fermi level at mid-gap in Si", "methods_and_checks": ["Plane-wave PAW DFT, with waves that fade out about a cutoff of 510 eV and end at 561, the one k-point (¼, ¼, ¼) and 0.01 eV of Gaussian smearing. The meta-GGA r²SCAN and the screened hybrid HSE06 each relaxed all the atoms, at a fixed lattice. The learned potential PET-MAD proposed the forms. Each defect is in its lowest held charge, and a group such as OH is whole unless a note says otherwise. A layer's band edges are calculated apart, in the same functional on a k-mesh, and lined up by the potential at its inner atoms. They are the bulk material's, and lack a thin layer's confinement, though a monolayer's are those of the lone sheet. A crystal's have r²SCAN's shift from spin–orbit coupling, which nothing else has, and a glass's lie in the tails of its bands. Against 10 measured activation energies of H₂'s reaction with dangling bonds and of the H's loss, with zero-point terms, HSE06 was 0.35 eV off on average (16% of their size). That missed our marks, but beat predicting no change between like cases. The others' mean misses were: HISS 0.36 eV (17%), r²SCAN 0.39 eV (18%). At the Si and Ge of a channel, its barriers counted from H₂ in the gas were on average 0.33 eV too low (21%), and its energies to free an H atom 0.48 eV too high (18%). Some of the measured barriers count from H₂ dissolved in the oxide, which could move that first error by 0.1 eV (6%) either way. Those are all in Si, SiGe, SiC or SiO₂, and no other material's, passivant's or step's energy was checked. r²SCAN's anharmonic X–H stretches were on average 2.6% from 12 measured ones, some of them on free surfaces. That failed our check, as it did no better between like cases than predicting no change. Against 10 measured levels of dangling bonds at Si and SiC under SiO₂, HSE06 was 0.58 eV off on average (28% of the gap). That failed our check, as it did no better between like cases than predicting no change. On Si its +1/0 levels were on average 0.31 eV too low (28%), and its 0/−1 levels 0.13 eV too high (12%). On SiC those of a C adatom over a second-layer C, which may not be the measured centre, were 2.01 eV too high (62%). Against 46 measured levels of main-group defects in bulk crystals, placed in the middle of such stacks' channels, HSE06 gave a value for 43, and was 0.13 eV off on average (7% of the gap). That missed our marks, but beat predicting no change between like cases. Against 24 measured levels of transition metals placed likewise, HSE06 was 0.18 eV off on average (13% of the gap). That passed our check. Against 9 measured levels in insulators, which are less surely assigned, HSE06 gave a value for 7, and was 0.54 eV off on average (8% of the insulator's calculated gap), mostly too low. That missed our marks, but beat predicting no change between like cases. Against 36 measured valence offsets at insulators, HSE06 was 0.73 eV off on average (36% of their size), mostly too low. That missed our marks, but beat predicting no change between like cases. HSE06's isotropic hyperfine couplings were a median of 22% from 9 measured ones. That missed our marks, but beat predicting no change between like cases."], "members": [{"member": "a dangling bond on N, backed by two Si, at H144, 4.5 Å into the amorphous Si₄O₅N₂ from interface 2, Si(001) under Si₄O₅N₂", "note": "At mid-gap HSE06 has the charge −1 when bare, and 0 with the passivant.", "HSE06": -4.25, "HISS": -4.5, "r²SCAN": -4.09}, {"member": "a dangling bond on N, backed by two Si, at H146, 3.7 Å into the amorphous Si₄O₅N₂ from interface 2, Si(001) under Si₄O₅N₂", "note": "At mid-gap HSE06 has the charge −1 when bare, and 0 with the passivant.", "HSE06": -4.65, "HISS": -4.91, "r²SCAN": -4.48}], "agreement": {"margin": 0.05, "all methods": {"on_each_member's_sign": {"agree": 2, "disagree": 0}, "on_each_pair's_order": {"agree": 1, "disagree": 0}}, "HISS against HSE06": {"on_each_member's_sign": {"agree": 2, "disagree": 0}, "on_each_pair's_order": {"agree": 1, "disagree": 0}, "mean_difference": -0.255, "mean_absolute_difference_as_percent_of_the_mean_size": 5.7, "mean_absolute_difference_in_changes_between_members_as_percent_of_their_mean_size": 2.5}, "r²SCAN against HSE06": {"on_each_member's_sign": {"agree": 2, "disagree": 0}, "on_each_pair's_order": {"agree": 1, "disagree": 0}, "mean_difference": 0.165, "mean_absolute_difference_as_percent_of_the_mean_size": 3.7, "mean_absolute_difference_in_changes_between_members_as_percent_of_their_mean_size": 2.5}}}]}